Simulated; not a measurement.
{"formula": "NaLi2NpCl6", "space_group": "R3", "property": "effective masses", "method": {"name": "r²SCAN without spin–orbit coupling or phonons, as the bare bands' conductivity masses, averaged over each edge's carriers at 300 K", "program": "The DFT code and BoltzTraP2 26.3.1"}, "notes": ["A carrier's mass is the harmonic mean over directions.", "The distance to the next band is the least at one k-point, among the states within 0.1 eV of the edge.", "A density-of-states mass is that of one band with both spins which would hold as many carriers.", "The moments are held in their order, which a real crystal may have lost at 300 K. Another order, even of nearly the same energy, can halve or double a heavy mass.", "Values are capped at 50 mₑ. A heavier mass is only rough, and the interpolation's noise can make it far too light.", "In reality an actinide's 5f bands are much changed by spin–orbit coupling and by correlation, which are left out, so the figures for any edge that is made of them are only a rough guide.", "Coordinates of k are in the reciprocal axes of the conventional cell.", "The remaining notes are on the crystal's structure and ground state.", "A partly filled 5f shell has several states in r²SCAN, and a calculation can end in one that is up to 0.1 eV per atom above the lowest, with another gap and another ranking of the magnetic orders.", "The ground state's moments on neptunium are the spins alone, without the orbital moments that spin–orbit coupling brings. The real moments on neptunium, and their order, may be quite different, or they may vanish.", "r²SCAN puts the filled 5f levels of neptunium too high and the empty ones too low, so the real gap may be much wider than r²SCAN's, as it was by 1.5 to 2 eV in our tests of three dioxides.", "r²SCAN can choose the wrong magnetic order, or give one to a crystal that really has none."], "caution": "Some of these results are doubtful; see the notes after them.", "values": {"electron_mass_mₑ": "over 50", "electron_masses_by_direction_mₑ": {"in the ab plane": "over 50", "along c": "over 50"}, "electron_density_of_states_mass_mₑ": 26, "effective_density_of_conduction_states_at_300_K_per_cm3": 3.4e+21, "conduction_bottom_at": "zone-boundary point k = (0, 0.5, 1)", "distance_to_the_next_conduction_band_of_its_spin_eV": 0.07, "distance_to_the_conduction_bottom_of_the_other_spin_eV": 0.79, "hole_mass_mₑ": "over 50", "hole_masses_by_direction_mₑ": {"in the ab plane": "over 50", "along c": "over 50"}, "hole_density_of_states_mass_mₑ": 25, "effective_density_of_valence_states_at_300_K_per_cm3": 3.1e+21, "valence_top_at": "Γ", "distance_to_the_next_valence_band_of_its_spin_eV": 0.1, "distance_to_the_valence_top_of_the_other_spin_eV": 2.71}, "structure": {"cell": {"a": 6.714, "c": 18.311}, "sites": [["Na", "3a", 0, 0, 0], ["Li", "3a", 0, 0, 0.206], ["Li", "3a", 0, 0, 0.7034], ["Np", "3a", 0, 0, 0.504], ["Cl", "9b", 0.0385, 0.3415, 0.7725], ["Cl", "9b", 0.049, 0.7047, 0.2728]], "relaxed_in": "r²SCAN", "starting_structure": "a calculated one from the Alexandria database"}, "ground_state": {"method": "r²SCAN", "program": "dft", "energy_above_hull_meV_per_atom": 44, "magnetic_order": "ferromagnetic", "kind_of_order_is_decided_in_this_method": false}, "notes_on_the_results": {"notes": ["Electrons, whose edge lies at the zone-boundary point k = (0, 0.5, 1): 260 mₑ in the ab plane and 1800 along c, with a harmonic mean of 360. Their density-of-states mass, that of one band with both spins which would hold as many carriers as all their valleys do, is 26.3 mₑ. At the edge's own wavevector, the next band of its spin lies 0.11 eV higher. Among the states within 0.1 eV of the edge, that vertical distance falls to about 0.07 eV. The other spin's edge lies about 0.79 eV higher.", "The valence band comes within 0.02 eV of its top at the zone-boundary point k = (0, 0.5, 1) too.", "Holes, whose edge lies at Γ: 680 mₑ in the ab plane and 1900 along c, with a harmonic mean of 870. Their band comes within 0.02 eV of that edge at the zone-boundary point k = (0, 0.5, 1), where the gap counts as direct. Their density-of-states mass, that of one band with both spins which would hold as many carriers as all their valleys do, is 24.9 mₑ. At the edge's own wavevector, the next band of its spin lies 0.12 eV lower. Among the states within 0.1 eV of the edge, that vertical distance falls to about 0.10 eV. The other spin's edge lies about 2.71 eV lower.", "HSE06 puts the conduction bottom at Γ, so the electrons' masses may differ from these.", "The gap of these bands, 1.96 eV, is well under HSE06's, 3.87, so their edges may be other states than the real ones, or have other shapes.", "The remaining notes are on the crystal's structure and ground state.", "The magnetic order is undecided, since the lowest states are too close to rank with confidence."], "on_the_method": {"known_error": "We have no test on magnets or on bands as narrow as its electrons' and holes', whose masses depend strongly on the functional, and whose real carriers often hop as small polarons."}}, "run_times": {"this_property": ["r²SCAN single point with band energies, 5 runs (10 atoms, 196 k-points, spin-polarised): from 37 s (bands at 40 k-points) to 2.1 min (bands at 320 k-points) on 16 vCPUs (Intel Xeon), summing to 5.8 min.", "BoltzTraP2, band interpolation and Boltzmann transport (10 atoms, 7 bands, 40 irreducible k-points): 6 s on 4 vCPUs (AMD EPYC).", "Together these used 93 vCPU-minutes."]}}